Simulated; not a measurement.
{"property": "core-level binding energies and their shifts (XPS)", "surface": "bare NiSi(010), in the setting Pnma, whose b is the shortest axis", "species": "BF3 (boron trifluoride), after a reaction on the surface. It is split into BF2 (bonded to the surface's Si) and F (bonded to the surface's Si). Within the adsorbate 1 B–F bond opened.", "structure_from": "r²SCAN+rVV10 in our DFT code relaxed it, after a search with a learned potential. That search was for the whole adsorbate and met this product on the way, so other products may lie lower, and the barrier to it wasn't calculated. In that functional it lies at -1.21 eV from the clean slab and the free adsorbate.", "series": ["Core levels of the products of the adsorption of compounds of B on bare NiSi(010), in the setting Pnma, whose b is the shortest axis, changing the ligands", "Core levels of the products of the adsorption of the compounds MF3 on bare NiSi(010), in the setting Pnma, whose b is the shortest axis, changing the central atom M", "Core levels of the products of the adsorption of BF3 on bare silicides and aluminides, changing the compound"], "slab": "The slab was cut from the bulk crystal, with 5 atomic layers. The lowest 2 are held at the bulk's places. Here its cell has 40 Ni, 40 Si, B and 3 F in all, on 1.13 nm², which makes 0.89 of the added species per nm². This five-layer slab takes a (1×2) distortion of up to 0.5 Å, which is calculated and not a measured one, and an adsorbate can change it. The clean face is metastable, as a rearranged form of a slab of 80 atoms lies about 0.1 eV lower in r²SCAN+rVV10.", "definition": "A binding energy is the energy that takes one electron out of that atom's core shell, with the other electrons relaxed and the nuclei held, as in the main line of an X-ray photoelectron spectrum (XPS). It counts from the Fermi level. For a shift from a gas, the clean face's work function is added. A shift is this line less the other, so that a positive one is a higher binding energy. Its initial-state part is the change in the depth of the shell's Kohn–Sham level without a hole, and its final-state part is the rest, which is negative where the hole is better screened. Satellites, multiplets and vibrations are left out.", "method": "Plane-wave PAW DFT in VASP 6.6.1, in r²SCAN, RPBE and PBEsol, all on that one structure, with a cutoff of 450 eV, real-space projectors, Gaussian smearing of 0.15 eV, a shifted 3×3 mesh, and the Coulomb kernel cut off across the vacuum. The PAW files are Ni, Si_GW, B and F. Each energy is the difference of two self-consistent total energies, with and without the hole (ΔSCF). The hole is spherical and has no spin, and the rest of the core is frozen. The runs have no spin. The electron goes to the Fermi level. Our own classical correction, for a charge and its mirror image with the calculated dipole, takes out the repulsion of the hole's periodic images. Charges are Bader's, from critic2, and count the hole's own. They're only a rough guide to a shift, since a hole makes its atom's basin swell, and the border between two atoms of one element moves easily. So a species' gain of Bader electrons overstates what the hole draws from the slab, most of all where its atom is bonded to the surface. A bond here is a distance within about 0.4 Å of the sum of two covalent radii.", "scale": "The calculation gives only differences, so each functional is made to match one measured line of each element, which no shift depends on: B 1s at 199.98 eV in BCl3 gas (as given by Beach, 1985); F 1s at 694.31 eV in HF gas (as given by Beach, 1985); Si 2p3/2 at 107.1 eV in SiH4 gas (our estimate from the 107.3 eV that Ozaki et al., 2016 give for Si 2p, which we take for the doublet's centre); Ni 2p3/2 at 852.8 eV from the Fermi level in NiAl (as given by Hsu et al., 1988).", "known_errors": "Our lab check was on faces of metals, clean and with atoms or small molecules. r²SCAN missed 19 measured shifts of the substrate's own top atoms by 0.07 eV on average, or 20% of their mean size (RPBE by 0.06 eV and PBEsol by 0.06 eV), and by 0.1 at most, and had the right sign in 15 of the 15 of 0.2 eV or more. It missed 34 binding energies by 0.20 eV on average, or 0.05% (RPBE by 0.26 eV and PBEsol by 0.27 eV), and by 0.7 at most. In a change of those from one species or surface to another it missed by 0.29 eV, or 23% of the changes' mean size. That met our own marks. It had no case like this one, with such a species on this sort of substrate, so these values' errors may be larger. The scale of Ni is set in a metallic crystal, and carries over to other materials less well. On such scales r²SCAN's binding energies of gases were off from measurements by -0.1 to +0.1 eV for Sn, -1.2 to -0.3 eV for Ti, -1.1 to -0.3 eV for Cr, +0.3 to +0.4 eV for Fe and +0.2 to +0.9 eV for Co (at most 0.3%), and no other element was tested. A distance between such a line and another element's has that error too, and shifts between like compounds should be surer. On the molecules by which we chose the PAW files, r²SCAN's shifts differed on average from those of all-electron PySCF, whose whole core relaxes, by 0.10 eV for B (3%; 5 molecules; 0.12 eV in the final-state part alone), 0.03 eV for F (3%; 8 molecules; 0.01 eV in the final-state part alone), 0.18 eV for Si (7%; 6 molecules; 0.11 eV in the final-state part alone) and 0.08 eV for Ni (8%; 3 molecules; 0.23 eV in the final-state part alone). In tests on Al, Cu or Ru, a line moved by 0.02 eV on average and 0.07 at most with the holes twice as far apart, at the same coverage (6 holes, in PBEsol); by 0.01 eV on average and 0.02 at most with a finer k-mesh (6 holes, in PBEsol); by 0.04 eV on average and 0.14 at most with a cutoff of 600 eV and exact projectors (6 holes, in r²SCAN). At the top of a tall species the holes' distance moved one by 0.11 eV. No thicker slab of a metal was tested. No shift of a surface species from a free molecule was checked against measurements, and such a one also has the error of the face's vacuum level. The lines are for this coverage, and include the field of the species in the other cells. In three PBEsol tests outside metals, a quarter of the coverage moved a line by 0.14 to 0.37 eV, or 14 to 27% of the species' change to the vacuum level. A line also depends on its structure: bonds 0.02 Å shorter moved one molecule's Hf 4f by 0.22 eV.", "substrate": {"about": "Its own lines are of a hole in a supercell of 96 atoms of the bulk crystal, at the slab's calculated lattice. The scales' crystals have lattices of their own, so even a pure metal's line can differ a little from the one that sets its scale.", "binding_energy_eV": {"Ni 2p3/2": {"r²SCAN": 853.74, "RPBE": 853.68, "PBEsol": 853.66}, "Si 2p3/2": {"r²SCAN": 99.57, "RPBE": 99.68, "PBEsol": 99.77}}, "clean_face's_work_function_eV": {"r²SCAN": 4.72, "RPBE": 4.54, "PBEsol": 4.73}, "work_function_with_the_species_in_r²SCAN_eV": 5.16}, "lines": [{"line": "B 1s", "atom": "B1", "which_is": "B in BF2, bonded to 2 F, and to Si of the surface", "atoms_like_it_with_itself": 1, "bond_lengths_ang": {"F": [1.32, 1.32], "surface Si": [2.03]}, "height_over_the_clean_face's_outermost_heavy_atom_ang": 1.9, "binding_energy_eV": {"r²SCAN": 191.69, "RPBE": 191.82, "PBEsol": 191.78}, "shifts": [{"from": "free BF3's B bonded to 3 F", "eV": {"r²SCAN": -6.5, "RPBE": -6.41, "PBEsol": -6.24}, "initial-state_part_in_r²SCAN_eV": -1.62, "final-state_part_in_r²SCAN_eV": -4.88}], "in_r²SCAN": {"bader_charge_without_and_with_the_hole_e": [1.11, 0.76], "species'_gain_of_bader_electrons_with_the_hole": 0.98, "correction_for_the_hole's_images_already_included_eV": 0.0}}, {"line": "F 1s", "atom": "F2", "which_is": "F, bonded to Si of the surface", "atoms_like_it_with_itself": 1, "bond_lengths_ang": {"surface Si": [1.61]}, "height_over_the_clean_face's_outermost_heavy_atom_ang": 1.6, "binding_energy_eV": {"r²SCAN": 685.02, "RPBE": 684.98, "PBEsol": 685.04}, "shifts": [{"from": "free BF3's F bonded to B", "eV": {"r²SCAN": -5.06, "RPBE": -5.1, "PBEsol": -5.01}, "initial-state_part_in_r²SCAN_eV": -1.22, "final-state_part_in_r²SCAN_eV": -3.84}], "in_r²SCAN": {"bader_charge_without_and_with_the_hole_e": [-0.87, -0.08], "species'_gain_of_bader_electrons_with_the_hole": 0.25, "correction_for_the_hole's_images_already_included_eV": -0.02}}, {"line": "F 1s", "atom": "F3", "which_is": "F in BF2, bonded to B", "atoms_like_it_with_itself": 2, "bond_lengths_ang": {"B": [1.32]}, "height_over_the_clean_face's_outermost_heavy_atom_ang": 2.5, "binding_energy_eV": {"r²SCAN": 686.37, "RPBE": 686.31, "PBEsol": 686.35}, "shifts": [{"from": "free BF3's F bonded to B", "eV": {"r²SCAN": -3.71, "RPBE": -3.77, "PBEsol": -3.7}, "initial-state_part_in_r²SCAN_eV": -0.56, "final-state_part_in_r²SCAN_eV": -3.15}], "in_r²SCAN": {"bader_charge_without_and_with_the_hole_e": [-0.85, -0.06], "species'_gain_of_bader_electrons_with_the_hole": 0.57, "correction_for_the_hole's_images_already_included_eV": -0.06}}, {"line": "Si 2p3/2", "atom": "Si4", "which_is": "surface Si bonded to 4 Ni and Si, and to F of the species", "atoms_like_it_with_itself": 1, "bond_lengths_ang": {"Ni": [2.26, 2.37, 2.42, 2.44], "Si": [2.49], "species F": [1.61]}, "height_over_the_clean_face's_outermost_heavy_atom_ang": 0.1, "binding_energy_eV": {"r²SCAN": 100.04, "RPBE": 100.08, "PBEsol": 100.17}, "shifts": [{"from": "the substrate's own line", "eV": {"r²SCAN": 0.47, "RPBE": 0.41, "PBEsol": 0.41}, "initial-state_part_in_r²SCAN_eV": 0.18, "final-state_part_in_r²SCAN_eV": 0.29}], "in_r²SCAN": {"bader_charge_without_and_with_the_hole_e": [1.07, 0.42], "correction_for_the_hole's_images_already_included_eV": 0.0}}, {"line": "Si 2p3/2", "atom": "Si5", "which_is": "surface Si bonded to 4 Ni and Si, and to B of the species", "atoms_like_it_with_itself": 1, "bond_lengths_ang": {"Ni": [2.27, 2.4, 2.44, 2.45], "Si": [2.47], "species B": [2.03]}, "height_over_the_clean_face's_outermost_heavy_atom_ang": 0.1, "binding_energy_eV": {"r²SCAN": 98.94, "RPBE": 99.06, "PBEsol": 99.18}, "shifts": [{"from": "the substrate's own line", "eV": {"r²SCAN": -0.62, "RPBE": -0.62, "PBEsol": -0.59}, "initial-state_part_in_r²SCAN_eV": -0.69, "final-state_part_in_r²SCAN_eV": 0.07}], "in_r²SCAN": {"bader_charge_without_and_with_the_hole_e": [0.73, -0.49], "correction_for_the_hole's_images_already_included_eV": 0.0}}], "agreement_of_the_functionals": {"shifts_whose_sign_they_agree_on": 5, "shifts_whose_sign_they_disagree_on": 0, "their_mean_span": "0.10 eV, or 3% of the shifts' mean size"}, "clean_face's_top_atoms'_binding_energies_in_r²SCAN_eV": ["Si bonded to 4 Ni and Si, 0.0 Å deep: 98.99", "Si bonded to 5 Ni, 0.0 Å deep: 99.49", "Si bonded to 6 Ni and Si, 1.7 Å deep: 99.35"], "structure": {"about": "In Å, with z along the outward normal. The atoms with lines are numbered, and the rest of the species and the slab's nearest atoms follow.", "cell_ang": [[10.179, 0.0, 0.0], [0.0, 11.095, 0.0], [0.0, 0.0, 20.0]], "atoms": ["B1 0.00 0.00 0.00", "F2 4.82 -0.23 -0.34", "F3 1.13 -0.36 0.59", "Si4 4.48 -0.81 -1.80", "Si5 -0.59 -0.81 -1.76", "F -0.75 0.89 0.64", "Ni 2.78 -2.28 -1.97", "Ni -2.30 -2.30 -1.93", "Ni 2.91 0.21 -3.24", "Ni -2.17 0.21 -3.25", "Ni 5.37 -3.05 -2.06", "Ni 5.45 0.80 -3.34", "Ni 0.27 -3.07 -2.03", "Ni 0.37 0.81 -3.33", "Si 1.24 -1.39 -3.32", "Si 6.37 -1.39 -3.32", "Si 3.78 -3.29 -3.62", "Si -1.31 -3.28 -3.62", "Si 1.95 1.89 -1.92", "Si 4.51 -0.32 -5.11", "Si -0.57 -0.32 -5.11", "Si -3.14 1.88 -1.93"]}, "run_times": ["the ground state of a slab in VASP, in PBEsol and then RPBE and then r²SCAN (84 atoms): 1,366 s on 16 vCPUs (AMD EPYC).", "a core hole of a slab in VASP, in PBEsol and then RPBE and then r²SCAN, 5 runs (84 atoms): 926 to 1,804 s each on 16 vCPUs (AMD EPYC, Intel Xeon)."]}